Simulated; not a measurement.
{"property": "hyperfine couplings of a paramagnetic defect, as ESR and ENDOR would see them", "host": "cubic BN", "formula": "BN", "defect": "C on a site of B next to a vacancy of B", "symbol": "C_B–v_B", "charge": 1, "spin_S": "3/2", "method": "Every coupling is calculated by DFT, and not measured, in the plane-wave PAW program VASP 6.6.1 (a patched build), with the tensors as in Szász, Hornos, Marsman and Gali (Phys. Rev. B 88, 075202). Each is under its method's name: the screened hybrid HSE06; DD-PBE0, an unscreened hybrid with a share of 1/ε∞ = 0.224 of exact exchange (with ε∞ from r²SCAN in our DFT code); the meta-GGA r²SCAN; or the GGA PBEsol. With less exact exchange a trapped carrier tends to spread further. The cell has 216 sites, on r²SCAN's lattice from our DFT code, with the Γ point alone, a cutoff of 400 eV and the PAW files B, C and N. The starting structure and the spin came from an earlier search over sites, shapes and spins, in r²SCAN and HSE06 in our DFT code. HSE06 relaxed it at that spin, aiming at forces under 0.05 eV/Å. Each method was then made self-consistent at that one structure and spin, from HSE06's orbitals. The contact term includes VASP's perturbative term for the core's polarisation at B, C and N, which VASP finds with a GGA's potential in every method. No zero-field splitting is given, since this method can't give one for spins on heavier atoms or on separate anions. The calculation is scalar-relativistic, with no spin–orbit coupling, and so has no g shift and no orbital term. It has no vibrations either. Nuclear spins, moments and abundances are from EasySpin's table, after Stone (IAEA INDC(NDS)-0658 and 0650).", "lab_check": "For nuclei other than transition-metal guests' own, the method passed its check against 73 measured couplings of 45 centres: HSE06's median error in a coupling's size was 7%, with 65 within 30%. DD-PBE0's was 7%, r²SCAN's 10% and PBEsol's 19%. HSE06's median error in 16 measured quadrupole couplings' sizes was 8%, and 58 of 71 centres had the point group of their source's model. Signs weren't checked, and many of the measured values were read from abstracts or from others' tables. Another 8 measured centres have no finished calculation.", "known_error": "In tests in HSE06 on a few centres, the largest coupling of the atom with the most spin changed by up to 7% in a cell twice as large (5 centres, in SiC, AlN, Si₃N₄ and HfO₂), by up to 3% with a higher cutoff and finer grids (9 centres), and by under 1% when relaxed further (10). In the first two of those tests, weaker couplings changed by up to 11% and 6%. All of those were at the Γ point. For five more centres in smaller cells of InGaZnO₄, In₂O₃ and ZnO, three of them at a mean-value point, the higher cutoff and finer grids changed none by over 4%. In narrower gaps the spin reaches further, and the errors are larger: for Se⁺ in Si, in PBEsol, 512 sites on a mesh changed the nearest Si's coupling by about 20%, and a weaker one by over a factor of two. Each PAW file was tested on a few small radicals or free ions, against all-electron X2C in PySCF in the same functional, with the coupling's operator by our own code. Each isotope below has VASP's error in a for the worst test with s-like spin, and for the worst with pure p or d spin, whose a comes from polarisation alone, where there was such a test. Those errors are percentages of the all-electron HSE06 value, and a positive one lies on the side away from zero. With p or d spin, much of r²SCAN's and PBEsol's difference from HSE06 in a is this error in the core's treatment, so b and the atoms' spins compare the functionals more fairly. The field gradients weren't tested in that way. Quadrupole couplings of B, Zn, Ga, Ge and In may be somewhat off. Searching 61 defects again, with three times the random moves, found a lower state at 7 of their 183 stable charges (4%).", "definitions": "Couplings are for H = S·A·I, with the state's whole spin S, and include the sign of the isotope's magnetic moment. The isotropic part a is the contact term. The axial part b is half of the dipolar principal value of largest size, so an axial tensor has a + 2b along its axis and a − b across it. At g = 2, 28.0 MHz splits a line by 1 mT. Vzz is the electric field gradient's principal value of largest size, and η is |Vxx − Vyy|/|Vzz|. In the methods other than HSE06, b and Vzz are from the principal values whose axes lie nearest to HSE06's. An atom's spin is the net spin, in electrons, of all the space that is nearer to it than to any other atom, so a vacancy's is shared among its neighbours. The parts by angular momentum are those within its PAW sphere, which misses much of a diffuse orbital and can take in some of a neighbour's. Places are in Å from the defect's middle. They and the axes are in the Cartesian frame of the primitive cell below. A small v is a vacancy.", "notes": ["Another state, with Sz = 1/2, was relaxed too, and in HSE06 lies 0.12 eV above this one. That one has opposed spins, and so is a mixture of spin states, whose own energies usually lie further apart."], "structure_in_HSE06": {"in_words": "One C lies on a 4-fold site of B, with 4 N at 1.45 to 1.52 Å. A 4-fold site of B is empty, 2.55 Å from the C.", "atoms_as_element_x_y_z_spin": ["C 0.01 0.90 0.90 -0.01", "N 0.90 0.09 0.09 0.40", "N -0.87 1.77 0.04 0.01", "N -0.87 0.04 1.77 0.01", "N 0.86 1.79 1.79 0.03", "N -0.99 0.09 -1.89 0.66", "N -0.99 -1.89 0.09 0.66", "N 0.99 -1.90 -1.90 0.69"]}, "spin_on_all_atoms_by_element": {"HSE06": {"B": -0.04, "C": -0.01, "N": 3.05}, "DD-PBE0": {"B": -0.04, "C": -0.01, "N": 3.04}, "r²SCAN": {"B": -0.07, "C": -0.01, "N": 3.08}, "PBEsol": {"B": 0.05, "C": 0.0, "N": 2.94}}, "isotopes": {"¹³C": {"I": "1/2", "γ/2π_MHz/T": 10.708, "natural_abundance_percent": 1.07, "tests_on_radicals": {"with s-like spin": {"all_electron_a_in_HSE06_MHz": 288, "VASP's_error_percent": {"HSE06": 1, "r²SCAN": 9, "PBEsol": 5}}, "with pure p spin": {"all_electron_a_in_HSE06_MHz": 83.2, "VASP's_error_percent": {"HSE06": 5, "r²SCAN": 40, "PBEsol": 19}}, "VASP's_error_in_b_in_HSE06_percent": 3}}, "¹⁴N": {"I": "1", "γ/2π_MHz/T": 3.078, "Q_barn": 0.02044, "natural_abundance_percent": 99.632, "tests_on_radicals": {"with s-like spin": {"all_electron_a_in_HSE06_MHz": 127, "VASP's_error_percent": {"HSE06": 2, "r²SCAN": 13, "PBEsol": 5}}, "with pure p spin": {"all_electron_a_in_HSE06_MHz": 26.2, "VASP's_error_percent": {"HSE06": 6, "r²SCAN": 67, "PBEsol": 22}}, "VASP's_error_in_b_in_HSE06_percent": 3}}, "¹¹B": {"I": "3/2", "γ/2π_MHz/T": 13.663, "Q_barn": 0.04059, "natural_abundance_percent": 80.1, "tests_on_radicals": {"with s-like spin": {"all_electron_a_in_HSE06_MHz": 375, "VASP's_error_percent": {"HSE06": 1, "r²SCAN": 2, "PBEsol": 4}}, "with pure p spin": {"all_electron_a_in_HSE06_MHz": -22.0, "VASP's_error_percent": {"HSE06": 99, "r²SCAN": -81, "PBEsol": 5}}, "VASP's_error_in_b_in_HSE06_percent": 2}}}, "about_the_shells": "No symmetry was imposed on the runs. The approximate point group has those of the crystal's operations that keep the nearby atoms within 0.07 Å (0.2 Å in a flexible network, if its bonds match), and the main spins and their couplings within 15%, in HSE06 or on a mesh if one was run. Spins and tensors are averaged over it, since the supercell and its k-point often have less symmetry than the defect. Where they split like nuclei by more than that, the group found is too low. A shell is the nuclei of one element that lie about as far from the defect's middle and whose principal values match within about 5% of the largest, by symmetry or by chance. Its values are their mean, and its place, neighbours and axis are those of one of them. Only the defect's own atoms, those with the most spin and the most strongly coupled are given, and none that lies nearly as close to the defect's image in the next cell. The values are for one frozen structure, whose spin can be gathered on fewer atoms than ESR finds. A real centre that hops or tunnels between like distortions shows their average, and one on another of the host's sites may differ.", "approximate_point_group": "Cs", "shells": [{"nucleus": "¹³C", "count": 1, "role": "the defect's own", "place_Å": "0.01 0.90 0.90", "from_the_nearest_atom_with_the_most_spin_Å": 4.08, "neighbours": "4 N at 1.45 to 1.52 Å", "spin_on_each_atom": {"HSE06": -0.006, "DD-PBE0": -0.006, "r²SCAN": -0.007, "PBEsol": 0.0}, "spin_in_its_sphere_in_HSE06": {"s": -0.002, "p": -0.009}, "isotropic_a_MHz": {"HSE06": -5.33, "DD-PBE0": -5.19, "r²SCAN": -5.69, "PBEsol": -3.88}, "core's_part_of_a_in_HSE06_MHz": 0.59, "axial_b_MHz": {"HSE06": 0.62, "DD-PBE0": 0.62, "r²SCAN": 0.61, "PBEsol": 0.59}, "principal_values_in_HSE06_MHz": [-5.95, -5.95, -4.09], "axis_of_b_in_HSE06": "-0.40 0.65 0.65"}, {"nucleus": "¹⁴N", "count": 1, "role": "the one with the most spin in HSE06", "place_Å": "0.99 -1.90 -1.90", "neighbours": "3 B at 1.53 Å", "spin_on_each_atom": {"HSE06": 0.692, "DD-PBE0": 0.685, "r²SCAN": 0.668, "PBEsol": 0.585}, "spin_in_its_sphere_in_HSE06": {"s": 0.026, "p": 0.489}, "isotropic_a_MHz": {"HSE06": 15.7, "DD-PBE0": 15.2, "r²SCAN": 21.3, "PBEsol": 10.9}, "core's_part_of_a_in_HSE06_MHz": -12.2, "axial_b_MHz": {"HSE06": 12.1, "DD-PBE0": 12.0, "r²SCAN": 11.8, "PBEsol": 10.0}, "principal_values_in_HSE06_MHz": [40.0, 3.59, 3.59], "axis_of_b_in_HSE06": "-0.57 0.58 0.58", "quadrupole_coupling_eQVzz/h_MHz": {"HSE06": 2.96, "DD-PBE0": 2.9, "r²SCAN": 2.67, "PBEsol": 1.92}, "η_in_HSE06": 0.0}, {"nucleus": "¹⁴N", "count": 2, "place_Å": "-0.99 -1.89 0.09", "from_the_nearest_atom_with_the_most_spin_Å": 2.81, "neighbours": "3 B at 1.52 to 1.53 Å", "spin_on_each_atom": {"HSE06": 0.659, "DD-PBE0": 0.653, "r²SCAN": 0.636, "PBEsol": 0.56}, "spin_in_its_sphere_in_HSE06": {"s": 0.026, "p": 0.469}, "isotropic_a_MHz": {"HSE06": 16.7, "DD-PBE0": 16.2, "r²SCAN": 21.7, "PBEsol": 11.8}, "core's_part_of_a_in_HSE06_MHz": -11.7, "axial_b_MHz": {"HSE06": 11.6, "DD-PBE0": 11.5, "r²SCAN": 11.3, "PBEsol": 9.6}, "principal_values_in_HSE06_MHz": [39.9, 5.15, 5.08], "axis_of_b_in_HSE06": "0.58 0.59 -0.56", "quadrupole_coupling_eQVzz/h_MHz": {"HSE06": 2.63, "DD-PBE0": 2.58, "r²SCAN": 2.34, "PBEsol": 1.66}, "η_in_HSE06": 0.03}, {"nucleus": "¹⁴N", "count": 1, "place_Å": "0.90 0.09 0.09", "from_the_nearest_atom_with_the_most_spin_Å": 2.82, "neighbours": "1 C at 1.45 Å and 2 B at 1.56 Å", "spin_on_each_atom": {"HSE06": 0.395, "DD-PBE0": 0.397, "r²SCAN": 0.384, "PBEsol": 0.374}, "spin_in_its_sphere_in_HSE06": {"s": 0.024, "p": 0.292}, "isotropic_a_MHz": {"HSE06": 18.5, "DD-PBE0": 18.0, "r²SCAN": 19.2, "PBEsol": 13.4}, "core's_part_of_a_in_HSE06_MHz": -7.24, "axial_b_MHz": {"HSE06": 7.31, "DD-PBE0": 7.32, "r²SCAN": 7.12, "PBEsol": 6.6}, "principal_values_in_HSE06_MHz": [33.1, 11.3, 11.0], "axis_of_b_in_HSE06": "0.63 0.55 0.55", "quadrupole_coupling_eQVzz/h_MHz": {"HSE06": 2.38, "DD-PBE0": 2.37, "r²SCAN": 2.49, "PBEsol": 2.31}, "η_in_HSE06": 0.27}, {"nucleus": "¹¹B", "count": 1, "place_Å": "-0.02 -2.71 -2.71", "from_the_nearest_atom_with_the_most_spin_Å": 1.53, "neighbours": "4 N at 1.53 to 1.58 Å", "spin_on_each_atom": {"HSE06": -0.005, "DD-PBE0": -0.004, "r²SCAN": -0.007, "PBEsol": 0.002}, "spin_in_its_sphere_in_HSE06": {"s": -0.004, "p": -0.011}, "isotropic_a_MHz": {"HSE06": -6.65, "DD-PBE0": -6.49, "r²SCAN": -7.73, "PBEsol": -4.79}, "core's_part_of_a_in_HSE06_MHz": 0.57, "axial_b_MHz": {"HSE06": 1.09, "DD-PBE0": 1.08, "r²SCAN": 1.04, "PBEsol": 0.95}, "principal_values_in_HSE06_MHz": [-8.12, -7.37, -4.48], "axis_of_b_in_HSE06": "0.53 0.60 0.60", "quadrupole_coupling_eQVzz/h_MHz": {"HSE06": 0.28, "DD-PBE0": 0.28, "r²SCAN": 0.31, "PBEsol": 0.33}, "η_in_HSE06": 0.47}, {"nucleus": "¹¹B", "count": 2, "place_Å": "-1.81 -0.89 0.89", "from_the_nearest_atom_with_the_most_spin_Å": 4.08, "neighbours": "4 N at 1.52 to 1.59 Å", "spin_on_each_atom": {"HSE06": -0.006, "DD-PBE0": -0.006, "r²SCAN": -0.008, "PBEsol": 0.001}, "spin_in_its_sphere_in_HSE06": {"s": -0.004, "p": -0.012}, "isotropic_a_MHz": {"HSE06": -6.62, "DD-PBE0": -6.44, "r²SCAN": -7.57, "PBEsol": -4.62}, "core's_part_of_a_in_HSE06_MHz": 0.61, "axial_b_MHz": {"HSE06": 1.06, "DD-PBE0": 1.06, "r²SCAN": 1.01, "PBEsol": 0.94}, "principal_values_in_HSE06_MHz": [-8.01, -7.35, -4.5], "axis_of_b_in_HSE06": "-0.58 0.54 0.61", "quadrupole_coupling_eQVzz/h_MHz": {"HSE06": -0.51, "DD-PBE0": -0.51, "r²SCAN": -0.56, "PBEsol": -0.58}, "η_in_HSE06": 0.97}, {"nucleus": "¹¹B", "count": 4, "place_Å": "1.80 -2.71 -0.89", "from_the_nearest_atom_with_the_most_spin_Å": 1.53, "neighbours": "4 N at 1.53 to 1.58 Å", "spin_on_each_atom": {"HSE06": -0.005, "DD-PBE0": -0.004, "r²SCAN": -0.007, "PBEsol": 0.002}, "spin_in_its_sphere_in_HSE06": {"s": -0.004, "p": -0.011}, "isotropic_a_MHz": {"HSE06": -6.37, "DD-PBE0": -6.21, "r²SCAN": -7.41, "PBEsol": -4.55}, "core's_part_of_a_in_HSE06_MHz": 0.57, "axial_b_MHz": {"HSE06": 1.07, "DD-PBE0": 1.07, "r²SCAN": 1.02, "PBEsol": 0.94}, "principal_values_in_HSE06_MHz": [-7.79, -7.09, -4.23], "axis_of_b_in_HSE06": "0.61 -0.58 0.55", "quadrupole_coupling_eQVzz/h_MHz": {"HSE06": 0.27, "DD-PBE0": 0.27, "r²SCAN": 0.3, "PBEsol": 0.31}, "η_in_HSE06": 0.48}, {"nucleus": "¹¹B", "count": 2, "place_Å": "0.00 -2.71 0.91", "from_the_nearest_atom_with_the_most_spin_Å": 3.08, "neighbours": "4 N at 1.53 to 1.57 Å", "spin_on_each_atom": {"HSE06": -0.006, "DD-PBE0": -0.005, "r²SCAN": -0.008, "PBEsol": 0.001}, "spin_in_its_sphere_in_HSE06": {"s": -0.004, "p": -0.011}, "isotropic_a_MHz": {"HSE06": -6.25, "DD-PBE0": -6.08, "r²SCAN": -7.24, "PBEsol": -4.41}, "core's_part_of_a_in_HSE06_MHz": 0.6, "axial_b_MHz": {"HSE06": 1.05, "DD-PBE0": 1.04, "r²SCAN": 1.0, "PBEsol": 0.92}, "principal_values_in_HSE06_MHz": [-7.61, -6.98, -4.15], "axis_of_b_in_HSE06": "0.53 -0.59 0.62", "quadrupole_coupling_eQVzz/h_MHz": {"HSE06": 0.23, "DD-PBE0": 0.23, "r²SCAN": 0.26, "PBEsol": 0.28}, "η_in_HSE06": 0.91}], "agreement_between_methods": {"about": "Each is against HSE06. The overlap is 1 − Σ|s − s′|/Σ(|s| + |s′|) over all atoms, and is 1 where their spins are the same. The counts and the mean are over the shells above that have a principal value of 5 MHz or more in HSE06, and the mean is of the changes' sizes, in the principal value whose axis lies nearest to that of HSE06's largest. DD-PBE0 has nearly HSE06's share of exact exchange in this host, so their agreement is little test.", "DD-PBE0": {"overlap_of_the_atoms'_spins": 0.99, "shells_with_the_same_sign_of_a": "8 of 8", "same_strongest_shell": true, "mean_change_in_the_largest_principal_value_percent": 2}, "r²SCAN": {"overlap_of_the_atoms'_spins": 0.96, "shells_with_the_same_sign_of_a": "8 of 8", "same_strongest_shell": true, "mean_change_in_the_largest_principal_value_percent": 10}, "PBEsol": {"overlap_of_the_atoms'_spins": 0.89, "shells_with_the_same_sign_of_a": "8 of 8", "same_strongest_shell": false, "mean_change_in_the_largest_principal_value_percent": 23}}, "host_crystal": {"space_group": "F-43m", "primitive_cell_Å": ["1.8049 -1.8049 0.0000", "-1.8049 0.0000 -1.8049", "1.8049 1.8049 0.0000"], "supercell_matrix": [[-3, 0, 3], [-3, 0, -3], [-3, -6, -3]], "nearest_image_Å": 10.8}, "run_times": ["a rough start in PBEsol or PBEsol+U, an HSE06 relaxation, and the couplings in HSE06 and then in the three other methods, in VASP (215 atoms): 2,171 s on 16 vCPUs (AMD EPYC).", "a rough start in PBEsol or PBEsol+U and an HSE06 relaxation of the other state, in VASP (215 atoms): 1,171 s on 16 vCPUs (Intel Xeon)."]}